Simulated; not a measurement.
{"material": "amorphous SiO₂/largely crystalline HfO₂ with an oxide layer of 50% Ca and 50% Na", "family": "dipole layers between amorphous silica and largely crystalline hafnia", "design": {"dopant": "Na", "codopant": "Ca", "share": 50}, "added_cations_1e14_per_cm2": {"Ca": 3.63, "Na": 3.63}, "method": "Learned potentials made this structure. NEP89 quenched the two films, and PET-MAD relaxed them, and then, with every mass set to 25 u, melted the middle of the stack at 5000 K, held it at 3200 K for 4.5 ps, cooled it to 1400 K in 9 ps and then to 100 K, and relaxed it. r²SCAN at 500 eV (PAW, Γ point, dipole correction) then relaxed it for up to 12 steps, towards 0.12 eV/Å. Atoms tagged 0 stayed where the potentials put them, and those tagged 2 moved as one body. The undoped stacks' and crystalline oxides' values were calculated beforehand in the DFT code, with the same PAW files. A threshold shift is the vacuum step of a blank, which is the same stack with a layer of HfO₂, less this stack's.", "check_against_measurements": "This method missed its check: for six elements, differences between mean shifts were 0.32 V off, where 0.25 was allowed and predicting no change gives 0.44. That supports a large change's direction, and not its size. The other quantities are unchecked. No measured shift was compared for Ca. No measured shift was compared for Na.", "limits": "There is no silicon channel, gate metal or fixed charge, and the layer was put at the interface by hand. The potentials have no explicit long-range electrostatics. PET-MAD's energies favour large dipoles more than r²SCAN's do, so it probably exaggerates differences between layers. The slab's free faces can set its gap. The melt's height is fixed by an assumed volume for each oxide, which the added thickness mostly repeats.", "note": "This is one small glass. Its step scatters from glass to glass by 0.6 to 1.2 V, depending on the layer, so only the mean of many is a prediction. A state's shares are as the DFT code divides it among the atoms, and another division would give other shares.", "zero_of_the_shifts": "The blank only adds HfO₂ to HfO₂, which should shift nothing, yet its vacuum step lies 0.26 ± 0.05 V from that of the stack with no layer, for an unknown cause. So the zero of these shifts is unsure by about that much, and those from the blank were mostly more negative than the measured ones.", "threshold_shift_of_all_cells_V": {"mean": -1.185, "standard_error": 0.087, "cells": 128, "mean_from_the_stack_with_no_layer": -0.92}, "r2SCAN": {"vacuum_step_hafnia_less_silica_eV": -0.867, "slab_gap_eV": 4.336, "highest_filled_state_shares": {"O": 0.96, "Si": 0.0, "Hf": 0.04, "Na": 0.0, "Ca": 0.0}, "lowest_empty_state_shares": {"O": 0.4, "Si": 0.0, "Hf": 0.58, "Na": 0.0, "Ca": 0.02}, "threshold_shift_V": -0.835, "largest_force_left_eV_per_angstrom": 0.234, "dopants": {"Ca": {"effective_coordination_number": 4.49, "oxygen_bond_angstrom": 2.325, "share_of_its_oxygens_on_Si": 0.53, "share_of_its_oxygens_on_Hf": 0.67}, "Na": {"effective_coordination_number": 4.32, "oxygen_bond_angstrom": 2.399, "share_of_its_oxygens_on_Si": 0.63, "share_of_its_oxygens_on_Hf": 0.68}}, "Si_O_Si_bridges": 40, "oxygens_on_one_Si": 16, "O_O_bonds": 0}, "structure_from_the_learned_potentials": {"cell_angstrom": [10.5, 10.5, 28.0], "elements": "O O O O O Si Si Si Si O Si Si O O O O O O O O Si Si O O Si Si O O O O Si O O Si Si O O Si O O Si Si Si Si O Si O O O O O O Si Si O O O Si O O O O O Si O O O O O Si O O Hf O Hf Hf Hf Hf O O O O O O O O O O O Hf O O O O O O O O O O O O O O Hf Hf Hf O O O O O Hf Hf Hf O O O O O Hf Hf Hf Hf Hf Hf O Hf O Hf Hf O O O O O Hf Hf O O Hf O O O Na Na O Ca O O Na Na O Ca O O Ca Ca", "tags": "01101001111001001110010101100011110000111111101110000111000000000011100122111121112121122122212112121221121221212121121212212222112211112122211211111111111111", "positions_angstrom": [[1.5, 6.109, 8.497], [7.903, 0.735, 12.012], [9.734, 9.319, 11.85], [9.453, 1.032, 5.17], [0.068, 5.729, 15.328], [4.208, 8.184, 6.176], [9.647, 2.476, 5.965], [9.668, 7.731, 11.394], [1.569, 5.121, 15.602], [3.577, 6.62, 9.891], [7.994, 4.8, 9.358], [3.072, 6.487, 8.364], [7.533, 4.379, 7.867], [10.39, 7.777, 9.922], [8.498, 3.562, 5.552], [2.8, 2.696, 7.49], [3.641, 9.326, 10.228], [2.475, 1.809, 9.879], [5.43, 7.813, 11.276], [9.347, 2.106, 7.528], [7.524, 4.675, 6.28], [0.709, 1.56, 13.232], [7.769, 8.031, 7.609], [8.025, 3.653, 10.446], [6.704, 9.218, 7.639], [0.005, 6.635, 8.789], [5.272, 9.343, 16.268], [3.265, 4.152, 5.405], [8.193, 6.123, 5.896], [9.105, 8.671, 5.369], [2.344, 2.83, 11.188], [5.837, 2.458, 12.738], [9.172, 0.425, 9.679], [6.34, 0.955, 12.437], [9.963, 10.041, 5.682], [0.976, 9.902, 5.162], [5.645, 8.907, 6.454], [2.952, 1.328, 8.354], [5.475, 0.442, 11.122], [10.411, 1.328, 11.794], [6.049, 6.137, 14.095], [3.827, 7.857, 10.919], [9.29, 0.289, 11.286], [6.668, 6.778, 11.223], [8.02, 7.622, 11.408], [2.338, 2.895, 5.933], [6.118, 0.048, 13.766], [2.23, 1.958, 12.643], [6.816, 5.873, 9.882], [3.351, 7.867, 7.529], [0.69, 3.065, 5.801], [9.98, 10.101, 7.304], [4.397, 5.188, 6.043], [4.921, 10.221, 9.781], [5.975, 9.219, 9.081], [4.427, 2.015, 15.12], [5.934, 4.643, 5.84], [2.359, 10.478, 5.778], [3.961, 5.355, 7.612], [3.424, 9.337, 5.356], [2.252, 0.192, 7.41], [2.692, 1.472, 5.183], [4.458, 0.77, 8.618], [8.807, 7.499, 6.502], [10.143, 7.243, 7.366], [4.354, 6.725, 5.429], [10.257, 6.491, 12.202], [9.478, 5.469, 9.238], [3.668, 3.696, 11.662], [9.003, 0.622, 8.086], [7.481, 0.161, 7.656], [2.922, 7.717, 12.196], [4.02, 4.984, 22.409], [5.17, 3.233, 22.834], [5.8, 0.725, 15.856], [3.994, 7.653, 16.064], [8.944, 6.756, 16.121], [8.927, 8.597, 18.815], [10.42, 3.243, 22.838], [1.544, 10.392, 19.213], [1.594, 6.704, 19.183], [5.41, 4.701, 14.601], [2.728, 3.241, 22.784], [7.464, 6.625, 14.719], [5.491, 4.984, 21.02], [9.184, 0.159, 18.85], [5.453, 6.652, 16.885], [5.49, 8.486, 21.017], [10.417, 10.242, 22.832], [0.515, 9.72, 15.835], [7.975, 10.24, 22.783], [8.017, 8.49, 20.826], [5.491, 1.488, 21.015], [6.835, 3.363, 19.109], [2.726, 10.238, 22.78], [9.265, 2.892, 18.393], [9.382, 6.497, 18.3], [2.77, 1.493, 20.825], [0.328, 1.045, 16.742], [2.768, 8.492, 20.82], [5.544, 1.442, 17.688], [5.168, 10.237, 22.83], [5.165, 6.735, 22.832], [0.127, 8.727, 17.73], [5.964, 8.204, 18.18], [1.356, 10.243, 21.307], [0.258, 1.443, 18.653], [8.019, 4.989, 20.828], [10.416, 6.739, 22.834], [7.832, 8.317, 17.21], [7.974, 6.743, 22.783], [6.385, 5.792, 12.496], [6.609, 3.237, 21.308], [7.439, 1.438, 18.455], [1.359, 3.243, 21.309], [1.38, 3.12, 19.224], [2.299, 8.953, 16.354], [8.02, 1.492, 20.827], [6.736, 9.972, 19.116], [7.978, 3.24, 22.785], [2.214, 4.818, 18.453], [4.018, 8.486, 22.406], [9.268, 8.49, 22.411], [8.41, 4.767, 18.742], [6.605, 6.736, 21.308], [9.272, 4.989, 22.412], [2.724, 6.742, 22.776], [4.024, 1.486, 22.408], [9.665, 8.44, 15.201], [4.194, 3.338, 13.719], [6.607, 10.238, 21.308], [0.24, 8.492, 21.021], [1.152, 3.89, 11.102], [6.839, 6.755, 19.233], [3.951, 8.221, 18.228], [3.935, 4.179, 18.245], [9.272, 1.492, 22.412], [2.036, 8.544, 18.534], [0.242, 1.495, 21.021], [2.769, 4.986, 20.823], [1.354, 6.74, 21.305], [1.266, 4.012, 16.76], [0.842, 0.234, 14.123], [0.24, 4.991, 21.019], [3.924, 2.022, 19.015], [4.223, 9.311, 13.251], [7.694, 1.351, 16.398], [9.627, 3.989, 11.972], [2.546, 6.163, 16.455], [10.396, 2.789, 13.881], [7.947, 8.936, 13.787], [5.757, 3.689, 10.799], [2.443, 4.612, 14.293], [5.661, 4.348, 16.994], [8.013, 4.841, 16.792], [4.87, 7.261, 14.262], [1.91, 5.754, 12.268], [9.613, 3.008, 15.99]]}, "structure_after_r2SCAN": {"cell_angstrom": [10.5, 10.5, 28.0], "elements": "O O O O O Si Si Si Si O Si Si O O O O O O O O Si Si O O Si Si O O O O Si O O Si Si O O Si O O Si Si Si Si O Si O O O O O O Si Si O O O Si O O O O O Si O O O O O Si O O Hf O Hf Hf Hf Hf O O O O O O O O O O O Hf O O O O O O O O O O O O O O Hf Hf Hf O O O O O Hf Hf Hf O O O O O Hf Hf Hf Hf Hf Hf O Hf O Hf Hf O O O O O Hf Hf O O Hf O O O Na Na O Ca O O Na Na O Ca O O Ca Ca", "tags": "01101001111001001110010101100011110000111111101110000111000000000011100122111121112121122122212112121221121221212121121212212222112211112122211211111111111111", "positions_angstrom": [[1.5, 6.109, 8.497], [8.111, 0.816, 12.038], [9.678, 9.201, 11.832], [9.453, 1.032, 5.17], [0.218, 5.487, 15.066], [4.208, 8.184, 6.176], [9.647, 2.476, 5.965], [9.686, 7.613, 11.413], [1.666, 4.83, 15.43], [3.531, 6.703, 9.91], [8.057, 4.751, 9.339], [3.072, 6.487, 8.364], [7.533, 4.379, 7.867], [10.325, 7.738, 9.908], [8.498, 3.562, 5.552], [2.8, 2.696, 7.49], [3.768, 9.39, 10.42], [2.444, 1.737, 9.851], [5.499, 7.643, 11.295], [9.347, 2.106, 7.528], [7.524, 4.675, 6.28], [0.842, 1.316, 13.079], [7.769, 8.031, 7.609], [8.129, 3.611, 10.425], [6.704, 9.218, 7.639], [0.004, 6.615, 8.776], [5.38, 8.954, 15.88], [3.265, 4.152, 5.405], [8.193, 6.123, 5.896], [9.105, 8.671, 5.369], [2.414, 2.74, 11.151], [5.946, 2.284, 12.734], [9.156, 0.358, 9.657], [6.513, 0.834, 12.341], [9.963, 10.041, 5.682], [0.976, 9.902, 5.162], [5.645, 8.907, 6.454], [2.952, 1.328, 8.354], [5.778, 0.526, 10.905], [10.659, 1.08, 11.61], [6.144, 5.661, 13.95], [3.907, 7.87, 11.018], [9.375, 0.185, 11.244], [6.697, 6.576, 11.213], [8.057, 7.373, 11.536], [2.338, 2.895, 5.933], [6.227, -0.223, 13.526], [2.38, 1.781, 12.57], [6.882, 5.83, 9.796], [3.351, 7.867, 7.529], [0.69, 3.065, 5.801], [9.98, 10.101, 7.304], [4.397, 5.188, 6.043], [4.986, 10.228, 9.757], [5.937, 9.143, 9.046], [4.339, 1.476, 14.843], [5.934, 4.643, 5.84], [2.359, 10.478, 5.778], [3.961, 5.355, 7.612], [3.424, 9.337, 5.356], [2.252, 0.192, 7.41], [2.692, 1.472, 5.183], [4.458, 0.77, 8.618], [8.807, 7.499, 6.502], [10.143, 7.243, 7.366], [4.354, 6.725, 5.429], [10.397, 6.38, 12.133], [9.541, 5.395, 9.186], [3.786, 3.526, 11.575], [9.003, 0.622, 8.086], [7.481, 0.161, 7.656], [2.972, 7.74, 12.28], [4.163, 4.433, 22.114], [5.313, 2.682, 22.539], [5.856, 0.344, 15.587], [4.108, 7.342, 15.707], [9.07, 6.377, 15.902], [9.025, 8.152, 18.556], [10.562, 2.692, 22.543], [1.627, 9.81, 18.899], [1.722, 6.189, 18.912], [5.532, 4.26, 14.538], [2.87, 2.69, 22.49], [7.573, 6.142, 14.535], [5.633, 4.434, 20.725], [9.316, -0.332, 18.542], [5.524, 6.29, 16.599], [5.632, 7.935, 20.723], [10.559, 9.691, 22.538], [0.55, 9.288, 15.51], [8.117, 9.689, 22.489], [8.159, 7.939, 20.531], [5.634, 0.937, 20.72], [6.997, 2.874, 18.809], [2.868, 9.687, 22.486], [9.43, 2.388, 18.157], [9.477, 6.055, 18.109], [2.912, 0.942, 20.531], [0.401, 0.582, 16.458], [2.91, 7.941, 20.526], [5.649, 0.882, 17.474], [5.31, 9.686, 22.536], [5.307, 6.184, 22.538], [0.194, 8.187, 17.334], [6.04, 7.69, 17.97], [1.498, 9.692, 21.013], [0.404, 0.925, 18.373], [8.161, 4.438, 20.534], [10.558, 6.188, 22.539], [7.9, 7.84, 16.977], [8.116, 6.192, 22.489], [6.424, 5.406, 12.329], [6.751, 2.686, 21.014], [7.547, 0.939, 18.18], [1.501, 2.692, 21.015], [1.562, 2.57, 18.923], [2.367, 8.554, 15.91], [8.162, 0.941, 20.532], [6.909, 9.44, 18.857], [8.12, 2.689, 22.49], [2.351, 4.317, 18.206], [4.16, 7.935, 22.112], [9.411, 7.939, 22.117], [8.621, 4.259, 18.491], [6.747, 6.186, 21.014], [9.414, 4.438, 22.118], [2.866, 6.191, 22.482], [4.166, 0.935, 22.114], [9.626, 8.102, 14.886], [4.218, 3.008, 13.615], [6.749, 9.687, 21.013], [0.382, 7.941, 20.727], [1.233, 3.804, 11.15], [6.872, 6.163, 18.93], [4.04, 7.916, 17.876], [4.049, 3.669, 17.902], [9.414, 0.941, 22.118], [2.106, 7.99, 18.153], [0.384, 0.944, 20.727], [2.912, 4.436, 20.529], [1.496, 6.19, 21.01], [1.306, 3.67, 16.518], [1.043, -0.066, 13.881], [0.382, 4.44, 20.725], [3.955, 1.51, 18.647], [3.346, 9.906, 13.404], [7.782, 0.946, 16.139], [9.7, 3.959, 11.995], [2.633, 5.843, 16.324], [10.495, 2.501, 13.736], [7.646, 8.49, 13.771], [5.897, 3.45, 10.77], [2.566, 4.351, 14.137], [5.878, 4.091, 16.898], [8.239, 4.382, 16.544], [4.972, 6.771, 14.006], [2.062, 5.701, 12.201], [9.638, 2.52, 15.782]]}, "run_times": ["melt and quench of 2 cells with the learned potential PET-MAD, 64 runs (158 atoms): 2,185 to 5,118 s each on 4 vCPUs (AMD EPYC, Intel Xeon).", "r²SCAN relaxation, 128 runs (158 atoms): 114 to 1,376 s each on 16 vCPUs (AMD EPYC, Intel Xeon).", "HSE06 single point, 4 runs (158 atoms): 381 to 628 s each on 16 vCPUs (AMD EPYC)."]}